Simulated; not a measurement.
{"formula": "SrLaAsSe", "space_group": "R3m", "property": "point defect", "of": {"defect": "Mn on La's site"}, "method": {"name": "HSE06 supercell at one k-point, with the atoms held where r²SCAN+rVV10 left them after a search in PBEsol, and corrected for its size", "program": "VASP 6.6.1, with our DFT code for the band gap and the permittivities, and pydefect 0.10.1 for the correction", "known_error": "Twelve levels of V to Ni in five semiconductors, none an oxide or halide, lay 0.2 eV too near the valence band on average and up to 0.75."}, "notes": ["Charges from +5 to −2 were calculated, in a supercell of 48 atoms whose images lie 11.7 Å apart. There, at one mean-value k-point, away from Γ, VASP relaxed 47 defect structures with PBEsol, and then, with r²SCAN+rVV10, the best at each charge that the defect held. A relaxation stops, often at its first step in the second functional, once it is predicted to gain under 4 meV more in the first or 8 meV in the second, and that gain is counted. One that runs out of steps may have up to 50 meV left. The size correction (after Kumagai and Oba) uses a static permittivity of 14.8 to 19.6 by axis.", "Only the nearest neighbours are listed, so longer bonds may be left out.", "The remaining notes are on the crystal's structure and ground state.", "The gap in r²SCAN+rVV10 is typically 20 to 30% too narrow, by our tests."], "caution": "Some of these results are doubtful; see the notes after them.", "values": {"host_band_gap_eV": 1.36, "stable_charges": null, "transition_levels": [{"charges": "+3/-1", "above_valence_band_eV": null, "below_conduction_band_eV": null}]}, "structure": {"cell": {"a": 4.402, "c": 21.583}, "sites": [["Sr", "3a", 0, 0, 0], ["La", "3a", 0, 0, 0.4933], ["As", "3a", 0, 0, 0.753], ["Se", "3a", 0, 0, 0.2456]], "relaxed_in": "r²SCAN+rVV10", "starting_structure": "a calculated one from the Alexandria database"}, "ground_state": {"method": "r²SCAN+rVV10", "program": "our DFT code", "energy_above_hull_meV_per_atom": 65, "magnetic_order": "none"}, "notes_on_the_results": {"notes": ["VASP then ran HSE06 on seven of the defect's structures and on the perfect cell, with the atoms held. Those are the states that were stable in r²SCAN or might become so, with any other spin that lay lowest in PBEsol but that neither of the two could hold, and the hybrid hasn't tested any other charge. The valence-band top is the perfect cell's highest level, moved by r²SCAN's step from its k-point to the true top, and the gap of 1.4 eV is HSE06's by our DFT code.", "As the Fermi level rises through the gap, the defect's charge seems to go from +3 to −1. (+3/−1) isn't settled: at a charge of +2, a further electron may well be held like the one before it, but this method can't show by how much. Whatever that state's energy, the charges +3 and +1 cross 0.71 eV above the valence-band top and 0.65 eV below the conduction-band bottom. The charge of −1 may not be stable at all, since the state at a charge of +2 may lie lower.", "Counting from the valence-band top, the study from r²SCAN+rVV10's energies, in the same gap, has (+3/0) unsettled at 0.29 eV; (0/−1) at 0.45 eV. Not all of that study's levels are settled.", "At a charge of +3, with five unpaired electrons and 98% of the atoms' spin on one Mn, it has 1 As at 2.48 Å and 3 Se at 2.58 to 2.72 Å, where La had 3 As at 3.00 Å and 3 Se at 3.14 Å (of which 2 As are now 3.44 to 3.59 Å away), and lies 1.0 Å off the site, and one As atom has moved 2.3 Å towards the defect's site, and two As have formed a bond of 2.49 Å. At a charge of −1, with five unpaired electrons and 98% of the atoms' spin on one Mn, it has 3 As at 2.58 Å, where La had 3 As at 3.00 Å and 3 Se at 3.14 Å (of which 3 Se are now 3.82 Å away), and lies 0.9 Å off the site.", "In HSE06 some of the charge is in a band at a charge of −2, so that state is left out.", "Where Mn has a partly filled d or f shell, its levels are less sure, since its structures and spins come from semilocal functionals, and a hybrid too can misplace such a shell. Much of the conduction-band bottom lies on La, whose 4f levels r²SCAN+rVV10 misplaces, so the defect's levels are less sure than usual.", "These further numbers aren't settled. Another state at a charge of +2 isn't counted, since some of the charge is in a band. If it is counted, then by HSE06's own states, at +3, +2, +1, 0, −1 and −2, (+3/−1) lies 0.44 eV above the valence-band top, and (+3/+2) lies 0.35 eV inside the conduction band. The energy of so spread a hole depends on the cell. At its one k-point, the perfect crystal's highest filled level lies 0.14 eV below the valence-band top, and the hole gains up to 0.09 eV by exchange with itself."]}, "run_times": {"this_property": ["Our DFT code, r²SCAN single point, 2 runs (4 atoms): 5 s (108 k-points) and 9 s (338 k-points) on 4 vCPUs (AMD EPYC).", "Our DFT code, r²SCAN single point with band energies, 3 runs (4 atoms): from 5 s (108 k-points, bands at 8 k-points) to 11 s (108 k-points, bands at 69 k-points) on 4 vCPUs (AMD EPYC), summing to 24 s.", "Our DFT code, HSE06 single point (4 atoms, 108 k-points): 16 s on 16 vCPUs (AMD EPYC).", "Our DFT code, r²SCAN DFPT Γ-point phonons, permittivity and Born charges with their ground state (4 atoms, 196 k-points, further k-points of its own for the field's response): 23 s on 16 vCPUs (AMD EPYC).", "pydefect, finite-size charge corrections, 55 runs: 1 to 4 s each on 4 vCPUs, summing to 2.2 min.", "Its runs, timed or not, include those on the perfect crystal, and the semilocal search for the defect's structures."]}}